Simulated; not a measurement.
{"formula": "V4GaSnC2", "space_group": "P-6m2", "property": "orbital make-up of the electronic states", "method": {"name": "r²SCAN, with Löwdin's projections of the states", "program": "our DFT code", "known_error": "In our tests on 61 crystals, our DFT code and VASP agreed within 0.05 eV on a centre and 1 point on a share nine times in ten, but another choice of orbitals often changes a share by 10 to 60% of itself, and typically moves a centre by 0.1 eV, or by 0.3 for an early metal's d and 0.7 for a metal's p."}, "notes": ["Our DFT code projects the states on free atoms' orbitals, made orthogonal by Löwdin's method, and our own script averages over energy, so counts and shares are approximate.", "A shell's centre is the mean energy of the middle 80% of its filled states, over all its element's atoms, and its marks are the means around their 10% and 90% points. Its count includes its share of the bonds, so a formally empty shell has one too.", "Energies are from the Fermi level, and states are counted down to −17 eV. A shell may have gaps between its marks, so its centre is a mean and needn't be a level. Weight in a distant band can pull a mark far out, and the centre too.", "Densities of states are of both spins, and are converged to about 5%, except beside narrow peaks and in dips. Those at the Fermi level are averaged over about 0.1 eV, so beside a steep edge they take in its tail.", "The rest of the states lies in shells that aren't named, such as most elements' outer s, or in no orbital, as between the atoms. Most metals' empty p shells aren't projected on, so their neighbours' counts and shares take in part of that weight.", "These states are calculated without spin–orbit coupling, which would split Sn 5p.", "The remaining notes are on the crystal's structure and ground state.", "r²SCAN puts grey tin, the reference for Sn, about 0.1 eV per atom too far below white tin, the metal (against the real difference in Mehl et al., arXiv:2010.07168). So a metal's formation energy can be about 0.1 eV too high for each Sn atom, as our fit to measured intermetallics also finds, with a wide scatter. That changes its energy above the hull only where elemental Sn is a competing phase."], "caution": "The crystal's structure or ground state is in some doubt; see the notes after the results.", "values": {"filled_shells": {"V 3d": {"electrons_per_atom": 3.9, "centre_eV": -2.6, "lower_mark_eV": -6.4, "upper_mark_eV": -0.4}, "Ga 4s": {"electrons_per_atom": 1.2, "centre_eV": -6.48, "lower_mark_eV": -9.3, "upper_mark_eV": -3.3}, "Ga 4p": {"electrons_per_atom": 2.3, "centre_eV": -3.26, "lower_mark_eV": null, "upper_mark_eV": -1.3}, "Sn 5s": {"electrons_per_atom": 1.4, "centre_eV": -8.3, "lower_mark_eV": -11.8, "upper_mark_eV": -3.6}, "Sn 5p": {"electrons_per_atom": 2.8, "centre_eV": null, "lower_mark_eV": null, "upper_mark_eV": -1.8}, "C 2p": {"electrons_per_atom": 3.3, "centre_eV": -4.62, "lower_mark_eV": -6.1, "upper_mark_eV": -3.5}}, "states_at_the_fermi_level_per_eV_per_atom": 0.59, "mean_states_per_eV_per_atom_in_ranges_from_the_fermi_level": {"−1.5 to 0 eV": 0.46, "−0.3 to 0 eV": 0.58, "0 to 0.3 eV": 0.66, "0 to 1.5 eV": 0.93}, "shares_at_the_fermi_level_percent": {"V 3d": 86, "Sn 5p": 4, "C 2p": 3, "Ga 4p": 3, "Sn 5s": 1, "the rest": 3}, "states_at_the_fermi_level_per_eV_per_atom_of_its_element": {"V 3d": 1.01, "Ga 4s": 0.021, "Ga 4p": 0.13, "Sn 5s": 0.066, "Sn 5p": 0.17, "C 2p": 0.067}}, "structure": {"cell": {"a": 3.005, "c": 12.846}, "sites": [["V", "2g", 0, 0, 0.3249], ["V", "2h", "1/3", "2/3", 0.1604], ["Ga", "1a", 0, 0, 0], ["Sn", "1d", "1/3", "2/3", 0.5], ["C", "2i", "2/3", "1/3", 0.2428]], "relaxed_in": "r²SCAN", "starting_structure": "a calculated one, made by putting other elements into a structure from the Materials Project or the Crystallography Open Database and relaxing it with the learned potential PET-OMat"}, "ground_state": {"method": "r²SCAN", "program": "our DFT code", "energy_above_hull_meV_per_atom": 46, "magnetic_order": "antiferromagnetic", "kind_of_order_is_decided_in_this_method": false}, "notes_on_the_results": {"notes": ["Part of Sn 5p lies far down, among the s bands, which pull its lower mark down to −9.6 eV, and can pull its centre too, which comes out at −4.44 eV, so neither is given as a value.", "Part of Ga 4p lies far down, among the s bands, which pull its lower mark down to −7.8 eV, so that isn't given as a value.", "Within 1.5 eV of the Fermi level the density of states, per eV and atom and averaged over about 0.1 eV, is highest (1.43) at +1.45 eV. Within 1.5 eV of the Fermi level it is lowest (0.28) at −1.15 eV.", "The remaining notes are on the crystal's structure and ground state.", "The magnetic order is undecided, since the lowest states are too close to rank with confidence. DFT often gives a metal weak moments that the real one lacks, so this one's may not be real."]}, "run_times": {"this_property": ["Our DFT code, r²SCAN single point with density of states (16 atoms, 252 k-points, 1,430-point k-mesh for the density of states, spin-polarised): 79 s on 16 vCPUs (AMD EPYC)."]}}